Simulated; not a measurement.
{"formula": "RaPbSe2", "space_group": "Pmm2", "property": "effective masses", "method": {"name": "r²SCAN+rVV10 without spin–orbit coupling or phonons, as the bare bands' conductivity masses, averaged over each edge's carriers at 300 K", "program": "The DFT code and BoltzTraP2 26.3.1"}, "notes": ["A carrier's mass is the harmonic mean over directions.", "The distance to the next band is the least at one k-point, among the states within 0.1 eV of the edge.", "Spin–orbit coupling on its heavy atoms can change the masses markedly.", "Coordinates of k are in the reciprocal axes of the conventional cell.", "The remaining notes are on the crystal's structure and ground state.", "Nearly all the compounds of Ra from which the hull is built are copies of like elements' compounds, so a missing competing phase is likelier than usual.", "Without spin–orbit coupling, the gap in r²SCAN+rVV10 of a compound of Pb, Bi or Po can be far wider than the real one, as it is in PbTe and Bi₂Te₃.", "With spin–orbit coupling a gap in r²SCAN+rVV10 is usually too narrow, so it needn't be nearer the real one than the gap without."], "caution": "Some of these results are doubtful; see the notes after them.", "values": {"electron_mass_mₑ": 0.36, "electron_masses_by_direction_mₑ": {"along c": 0.25, "along a": 0.32, "along b": 0.92}, "electron_density_of_states_mass_mₑ": 0.43, "effective_density_of_conduction_states_at_300_K_per_cm3": 7.1e+18, "conduction_bottom_at": "zone-boundary point k = (0, 0.5, 0.5)", "distance_to_the_next_conduction_band_eV": 0.49, "hole_mass_mₑ": 0.51, "hole_masses_by_direction_mₑ": {"along b": 0.26, "along a": 0.9, "along c": 1.2}, "hole_density_of_states_mass_mₑ": 1.1, "effective_density_of_valence_states_at_300_K_per_cm3": 2.7e+19, "valence_top_at": "near k = (0.05, 0.5, 0.5)", "distance_to_the_next_valence_band_eV": 0.24}, "structure": {"cell": {"a": 4.563, "b": 6.452, "c": 4.782}, "sites": [["Ra", "1a", 0, 0, 0], ["Pb", "1d", 0.5, 0.5, 0.4849], ["Se", "1b", 0, 0.5, 0.103], ["Se", "1c", 0.5, 0, 0.4995]], "relaxed_in": "r²SCAN+rVV10", "starting_structure": "a guess, made by putting other elements into another crystal's structure, with its cell estimated from like compounds, by learned potentials and a fit to DFT's volumes"}, "ground_state": {"method": "r²SCAN+rVV10", "program": "dft", "energy_above_hull_meV_per_atom": 51, "magnetic_order": "none"}, "notes_on_the_results": {"on_the_method": {"known_error": "Spin–orbit coupling takes much of this crystal's gap, so these masses can be far off, which our tests don't cover."}}, "run_times": {"this_property": ["r²SCAN+rVV10 single point with band energies, 5 runs (4 atoms, 72 k-points): from 12 s (bands at 1 k-point) to 45 s (bands at 262 k-points) on 4 vCPUs (Intel Xeon), summing to 2.7 min.", "r²SCAN+rVV10 single point with band energies, 2 runs (4 atoms, 72 k-points, bands at 320 k-points): 20 to 23 s each on 16 vCPUs (Intel Xeon).", "BoltzTraP2, band interpolation and Boltzmann transport (4 atoms, 4 bands, 782 irreducible k-points): 42 s on 4 vCPUs (AMD EPYC).", "Together these used 25 vCPU-minutes."]}}